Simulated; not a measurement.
{"formula": "SrMg14MnO16", "space_group": "Pmmm", "property": "effective masses", "method": {"name": "r²SCAN+U without spin–orbit coupling or phonons, as the bare bands' conductivity masses, averaged over each edge's carriers at 300 K", "program": "The DFT code and BoltzTraP2 26.3.1"}, "notes": ["A carrier's mass is the harmonic mean over directions.", "The distance to the next band is the least at one k-point, among the states within 0.1 eV of the edge.", "The moments are held in their order, which a real crystal may have lost at 300 K. Another order, even of nearly the same energy, can halve or double a heavy mass.", "Values are capped at 50 mₑ. A heavier mass is only rough, and the interpolation's noise can make it far too light.", "The calculated cell is nearly 32 copies of a smaller one. That folds the bands, so the next band can be the same one, brought from another wavevector.", "These masses can depend strongly on the U, and with the same U two codes differed by a quarter in one of our tests. Real carriers in such a crystal may hop as small polarons, which are left out.", "The remaining notes are on the crystal's structure and ground state.", "In our tests on oxides of divalent Mn or Ni, the gap in r²SCAN with a U was mostly too narrow, by up to 1.8 eV.", "r²SCAN+U can choose the wrong magnetic order, or give one to a crystal that really has none."], "caution": "Some of these results are doubtful; see the notes after them.", "values": {"electron_mass_mₑ": 0.36, "electron_masses_by_direction_mₑ": {"along b": 0.36, "along a": 0.36, "along c": 0.37}, "electron_density_of_states_mass_mₑ": 0.36, "effective_density_of_conduction_states_at_300_K_per_cm3": 5.3e+18, "distance_to_the_next_conduction_band_of_its_spin_eV": 1.68, "hole_mass_mₑ": 7.8, "hole_masses_by_direction_mₑ": {"along a": 2.8, "along b": 46, "along c": "over 50"}, "hole_density_of_states_mass_mₑ": 10, "effective_density_of_valence_states_at_300_K_per_cm3": 8.3e+20, "distance_to_the_next_valence_band_of_its_spin_eV": 0.93}, "structure": {"cell": {"a": 4.357, "b": 8.599, "c": 8.591}, "sites": [["Sr", "1a", 0, 0, 0], ["Mg", "1c", 0, 0, 0.5], ["Mg", "1g", 0, 0.5, 0.5], ["Mg", "2o", 0.5, 0.2583, 0], ["Mg", "2p", 0.5, 0.2513, 0.5], ["Mg", "2s", 0.5, 0, 0.2598], ["Mg", "2t", 0.5, 0.5, 0.2534], ["Mg", "4u", 0, 0.255, 0.2573], ["Mn", "1e", 0, 0.5, 0], ["O", "1b", 0.5, 0, 0], ["O", "1d", 0.5, 0, 0.5], ["O", "1f", 0.5, 0.5, 0], ["O", "1h", 0.5, 0.5, 0.5], ["O", "2m", 0, 0.2662, 0], ["O", "2n", 0, 0.2531, 0.5], ["O", "2q", 0, 0, 0.2722], ["O", "2r", 0, 0.5, 0.2625], ["O", "4v", 0.5, 0.2505, 0.2501]], "relaxed_in": "r²SCAN+U (U = 1.7 eV on Mn)", "starting_structure": "a calculated one from the Materials Project"}, "ground_state": {"method": "r²SCAN+U", "program": "dft", "energy_above_hull_meV_per_atom": 111, "magnetic_order": "antiferromagnetic"}, "notes_on_the_results": {"notes": ["Holes: 2.76 mₑ along a, 45.7 along b and 450 along c, with a harmonic mean of 7.76. Their density-of-states mass, with all bands and valleys, is 10.3 mₑ. At the edge's own wavevector, the next band of its spin lies 0.96 eV lower. Among the states within 0.1 eV of the edge, that vertical distance falls to about 0.93 eV."], "on_the_method": {"known_error": "We have no test on magnets or on bands as narrow as its holes', whose masses depend strongly on the functional and the U, and whose real carriers often hop as small polarons."}}, "run_times": {"this_property": ["r²SCAN+U single point with band energies, 7 runs (64 atoms, 81 k-points, spin-polarised): from 36 s (bands at 1 k-point) to 7.9 min (bands at 320 k-points) on 16 vCPUs (AMD EPYC), summing to 23 min.", "BoltzTraP2, band interpolation and Boltzmann transport (64 atoms, 4 bands, 235 irreducible k-points): 7 s on 4 vCPUs (AMD EPYC).", "Together these used 6.1 vCPU-hours."]}}